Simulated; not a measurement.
{"material": "NiAs₂ on β-Ga₂O₃(010)", "family": "contacts to zinc oxide and gallium oxide", "design": {"semiconductor": "beta-Ga2O3", "face": "(010)", "contact": "NiAs2"}, "name": "NiAs₂ on β-Ga₂O₃(010)", "semiconductor": "beta-Ga2O3", "semiconductor_face": "(010)", "contact": "NiAs2", "contact_structure": "relaxed from COD 9012572", "contact_space_group": "Pnnm", "spin": "none, so any magnetic order is left out", "terminating_element": null, "segregated_element": null, "method": "Periodic cells of alternating semiconductor and contact, each with two interfaces and its own orientation of the contact, which takes the strain. The learned potential PET-MAD chose each cell's endings and arrangement. The DFT code then relaxed all but the semiconductor's middle in r²SCAN (PAW, 480 eV). A barrier joins r²SCAN's Fermi level to the bulk's HSE06 band edges through the electrostatic potential in that middle. It and the interface energy are means of the cell's two interfaces. The interface energy is against the bulk semiconductor and the strained contact, whose strain energy is the learned potential's, at the chemical potentials given, which are in the middle of any range that is left free, and against the pure element for any added atoms. That with no reservoir has each cell at the potentials that favour it least, of those that the two crystals allow. A relaxation has settled once its forces are under 0.12 eV/Å and the next step promises under 0.03 eV, or once they are under 0.35 eV/Å and two steps have gained under 0.03 eV.", "check_against_measurements": {"summary": "This method failed its comparison with measurements on such contacts. Against published electron barriers of 28 contacts on ZnO and β-Ga₂O₃, it was 0.57 eV off (root mean square), and 0.28 eV too low on average. The difference between two contacts was 0.75 eV off, which is worse than the 0.25 eV of predicting none, as it makes barriers vary with the metal far more than measured ones do. Compounds and interface energies are unchecked. That comparison came before the search was made to favour stoichiometric faces, and a rerun of most of its cases was still worse than predicting none. The calculated gaps of ZnO and β-Ga₂O₃ are only 2.50 and 4.19 eV, against a measured 3.35 (as quoted in Allen's thesis, University of Canterbury, 2008) and 4.88 (as quoted by Mock et al., Physical Review B 96, 245205, 2017), so hole barriers are probably too low. So these values are this method's, and aren't known to be a real contact's.", "properties": {}}, "notes": ["arsenic's chemical potential is against its layers as r²SCAN relaxed them, which lie much further apart than in grey arsenic", "every interface is clean and at 0 K; the search lets the outer 3 to 4 Å of each crystal mix, which for a reactive metal can take up most or all of the contact, as that may be only 11 Å thick", "the search is short and can miss the lowest arrangement, and the barriers have no image lowering or band bending", "the k-mesh is shifted to leave out the zone's centre, so states at a band's very edge aren't sampled; a negative barrier means that the Fermi level lies in the band, and its size is rough", "in choosing the cells, any more or less O than a stoichiometric face has was priced at whichever end of the semiconductor's range of chemical potentials favours it least"], "caution": "Some of these results are doubtful; see the notes after them.", "electron_barrier_eV": 1.13, "hole_barrier_eV": 3.06, "hse06_band_gap_eV": 4.19, "interface_energy_J_per_m2": 2.01, "interface_energy_with_no_reservoir_J_per_m2": 2.11, "values_are": "means over the cells", "cells_without_a_result": 0, "barrier_standard_error_eV": 0.23, "barrier_standard_error_is": "from these cells' scatter", "chemical_potentials_against_the_elements_eV": {"Ga": -2.61, "O": -1.74, "Ni": -0.42, "As": -0.21}, "cells": [{"contact_face": "(010)", "contact_strains_percent": [4.9, -2.5], "area_angstrom2": 69.1, "formula": "As32Ga56Ni20O84", "electron_barrier_eV": 0.9, "hole_barrier_eV": 3.29, "interface_energy_J_per_m2": 1.92, "depth_of_the_deepest_atom_whose_bonding_differs_from_the_bulks_angstrom": 4.6, "k_mesh": [6, 2, 1], "largest_force_eV_per_angstrom": 0.028, "relaxation_settled": true, "thickest_mixed_layer_angstrom": 0.0, "contact_atoms": 52, "contact_atoms_over_3.6_angstrom_from_the_semiconductors": 32, "structure_from_the_learned_potential": {"lattice_angstrom": [[5.808, 0.0, 0.0], [2.884, 11.902, 0.0], [-1.977, -0.39, 33.956]], "species": ["Ni", "Ni", "Ni", "Ni", "As", "As", "As", "As", "As", "As", "Ni", "As", "As", "Ni", "Ni", "Ni", "O", "Ga", "Ga", "O", "O", "O", "O", "O", "Ga", "Ga", "O", "Ga", "O", "Ga", "O", "O", "Ga", "Ga", "O", "O", "O", "O", "Ga", "O", "Ga", "O", "O", "O", "Ga", "Ga", "Ga", "Ga", "Ga", "Ga", "O", "O", "O", "O", "O", "O", "Ga", "Ga", "Ga", "Ga", "O", "O", "O", "O", "O", "O", "Ga", "Ga", "Ga", "Ga", "O", "O", "O", "O", "O", "O", "Ga", "Ga", "Ga", "Ga", "O", "O", "O", "O", "O", "O", "Ga", "Ga", "Ga", "Ga", "O", "O", "O", "O", "O", "O", "Ga", "Ga", "Ga", "Ga", "O", "O", "O", "O", "O", "O", "Ga", "Ga", "Ga", "Ga", "O", "O", "O", "O", "O", "O", "Ga", "Ga", "Ga", "Ga", "O", "O", "O", "O", "O", "O", "Ga", "Ga", "Ga", "Ga", "O", "O", "O", "O", "O", "O", "Ga", "Ga", "O", "O", "Ga", "O", "O", "O", "O", "Ga", "Ga", "Ga", "O", "O", "O", "O", "O", "Ga", "Ga", "O", "Ni", "Ni", "Ni", "As", "As", "Ni", "As", "As", "As", "As", "As", "As", "Ni", "Ni", "Ni", "Ni", "As", "As", "As", "As", "As", "As", "As", "As", "Ni", "Ni", "Ni", "Ni", "As", "As", "As", "As", "As", "As", "As", "As"], "cartesian_positions_angstrom": [[1.213, 1.591, -14.967], [6.408, 10.567, -14.855], [2.826, 7.677, -14.808], [5.04, 4.674, -14.78], [3.317, 1.019, -14.175], [4.959, 6.971, -14.001], [2.852, 9.988, -13.993], [1.42, 4.398, -13.99], [2.0, 6.559, -12.871], [5.996, 1.508, -12.836], [2.259, 2.6, -12.845], [5.692, 9.824, -12.762], [4.326, 3.512, -12.746], [7.282, 11.526, -12.611], [3.827, 10.926, -12.173], [5.965, 7.493, -11.988], [4.551, 4.326, -11.157], [6.148, 5.233, -10.866], [3.015, 7.029, -10.722], [7.192, 11.842, -10.68], [4.39, 11.846, -10.635], [4.593, 7.899, -10.628], [1.658, 3.924, -10.615], [7.248, 8.126, -10.543], [1.454, 1.877, -10.567], [7.356, 10.018, -10.397], [2.878, 2.11, -9.245], [4.408, 1.047, -9.222], [2.925, 6.003, -9.183], [4.385, 10.853, -9.123], [5.922, 5.926, -9.148], [6.002, 1.954, -9.137], [2.86, 4.094, -9.107], [5.72, 7.836, -9.057], [5.94, 9.83, -9.054], [2.809, 9.924, -9.006], [4.151, 4.006, -7.672], [4.339, 0.065, -7.644], [5.769, 4.862, -7.654], [4.425, 11.881, -7.589], [2.895, 7.026, -7.617], [1.551, 3.867, -7.618], [4.505, 7.897, -7.576], [7.127, 8.012, -7.578], [1.33, 1.886, -7.548], [7.347, 10.024, -7.517], [4.359, 10.827, -6.069], [4.337, 1.068, -6.089], [2.987, 4.072, -6.064], [5.716, 7.808, -6.052], [2.755, 9.944, -6.055], [5.935, 1.975, -6.073], [5.939, 9.838, -6.082], [2.761, 2.074, -6.108], [2.84, 5.994, -6.095], [5.836, 5.873, -6.11], [5.802, 4.873, -4.557], [2.89, 7.029, -4.557], [7.328, 10.013, -4.557], [1.364, 1.888, -4.557], [4.192, 3.996, -4.557], [4.5, 7.906, -4.557], [1.58, 3.888, -4.557], [7.111, 8.013, -4.557], [4.309, 0.045, -4.557], [4.382, 11.857, -4.557], [4.339, 10.824, -3.038], [4.352, 1.078, -3.038], [2.982, 4.062, -3.038], [5.709, 7.839, -3.038], [2.729, 9.947, -3.038], [5.962, 1.955, -3.038], [5.926, 9.839, -3.038], [2.766, 2.062, -3.038], [2.847, 5.996, -3.038], [5.844, 5.906, -3.038], [5.802, 4.873, -1.519], [2.89, 7.029, -1.519], [7.328, 10.013, -1.519], [1.364, 1.888, -1.519], [4.192, 3.996, -1.519], [4.5, 7.906, -1.519], [1.58, 3.888, -1.519], [7.111, 8.013, -1.519], [4.309, 0.045, -1.519], [4.382, 11.857, -1.519], [4.339, 10.824, 0.0], [4.352, 1.078, 0.0], [2.982, 4.062, 0.0], [5.709, 7.839, 0.0], [2.729, 9.947, 0.0], [5.962, 1.955, 0.0], [5.926, 9.839, 0.0], [2.766, 2.062, 0.0], [2.847, 5.996, 0.0], [5.844, 5.906, 0.0], [5.802, 4.873, 1.519], [2.89, 7.029, 1.519], [7.328, 10.013, 1.519], [1.364, 1.888, 1.519], [4.192, 3.996, 1.519], [4.5, 7.906, 1.519], [1.58, 3.888, 1.519], [7.111, 8.013, 1.519], [4.309, 0.045, 1.519], [4.382, 11.857, 1.519], [4.339, 10.824, 3.038], [4.352, 1.078, 3.038], [2.982, 4.062, 3.038], [5.709, 7.839, 3.038], [2.729, 9.947, 3.038], [5.962, 1.955, 3.038], [5.926, 9.839, 3.038], [2.766, 2.062, 3.038], [2.847, 5.996, 3.038], [5.844, 5.906, 3.038], [5.802, 4.873, 4.557], [2.89, 7.029, 4.557], [7.328, 10.013, 4.557], [1.364, 1.888, 4.557], [4.192, 3.996, 4.557], [4.5, 7.906, 4.557], [1.58, 3.888, 4.557], [7.111, 8.013, 4.557], [4.309, 0.045, 4.557], [4.382, 11.857, 4.557], [4.344, 10.825, 6.082], [4.378, 1.065, 6.105], [2.997, 4.07, 6.035], [5.711, 7.814, 6.012], [2.736, 9.948, 6.068], [5.991, 1.94, 6.143], [5.919, 9.834, 6.067], [2.791, 2.078, 6.084], [2.809, 5.976, 6.075], [5.826, 5.873, 6.119], [1.48, 1.848, 7.582], [7.324, 10.013, 7.545], [4.434, 7.921, 7.495], [7.106, 8.018, 7.542], [2.855, 6.999, 7.611], [4.151, 3.99, 7.612], [4.24, 0.023, 7.619], [1.477, 3.835, 7.705], [4.314, 11.845, 7.652], [5.746, 4.897, 7.698], [5.688, 7.825, 8.892], [2.896, 4.066, 9.046], [5.8, 9.725, 9.025], [2.689, 2.026, 9.08], [2.854, 5.999, 9.119], [2.648, 9.954, 9.111], [5.871, 5.997, 9.158], [4.226, 10.824, 9.194], [4.012, 0.724, 9.333], [5.608, 1.632, 9.631], [7.082, 10.362, 10.468], [3.406, 6.935, 10.648], [5.754, 6.33, 11.091], [5.837, 2.438, 11.225], [7.348, 8.033, 11.241], [2.094, 3.357, 11.331], [4.167, 4.444, 11.315], [5.239, 11.303, 11.34], [2.936, 1.559, 12.469], [4.38, 7.866, 12.471], [8.084, 10.885, 12.479], [6.84, 4.938, 12.655], [5.123, 1.283, 13.256], [4.413, 10.184, 13.284], [6.637, 7.292, 13.333], [3.14, 4.364, 13.442], [6.6, 9.604, 14.024], [3.018, 6.637, 14.098], [5.222, 3.612, 14.092], [1.414, 0.596, 14.118], [5.887, 6.619, 15.482], [2.306, 3.623, 15.485], [4.405, 0.655, 15.441], [3.699, 9.559, 15.461], [3.727, 7.257, 16.256], [5.947, 4.275, 16.234], [2.237, 1.295, 16.2], [7.339, 10.214, 16.175], [7.368, 7.911, 16.97], [3.78, 4.913, 16.993], [5.878, 1.946, 16.949], [5.179, 10.852, 16.95], [4.468, 7.865, 18.41], [6.773, 4.97, 18.315], [2.963, 1.957, 18.344], [8.049, 10.827, 18.336]]}, "structure_relaxed_in_r2scan": {"lattice_angstrom": [[5.808, 0.0, 0.0], [2.884, 11.902, 0.0], [-1.95, -0.335, 33.949]], "species": ["Ni", "Ni", "Ni", "Ni", "As", "As", "As", "As", "As", "As", "Ni", "As", "As", "Ni", "Ni", "Ni", "O", "Ga", "Ga", "O", "O", "O", "O", "O", "Ga", "Ga", "O", "Ga", "O", "Ga", "O", "O", "Ga", "Ga", "O", "O", "O", "O", "Ga", "O", "Ga", "O", "O", "O", "Ga", "Ga", "Ga", "Ga", "Ga", "Ga", "O", "O", "O", "O", "O", "O", "Ga", "Ga", "Ga", "Ga", "O", "O", "O", "O", "O", "O", "Ga", "Ga", "Ga", "Ga", "O", "O", "O", "O", "O", "O", "Ga", "Ga", "Ga", "Ga", "O", "O", "O", "O", "O", "O", "Ga", "Ga", "Ga", "Ga", "O", "O", "O", "O", "O", "O", "Ga", "Ga", "Ga", "Ga", "O", "O", "O", "O", "O", "O", "Ga", "Ga", "Ga", "Ga", "O", "O", "O", "O", "O", "O", "Ga", "Ga", "Ga", "Ga", "O", "O", "O", "O", "O", "O", "Ga", "Ga", "Ga", "Ga", "O", "O", "O", "O", "O", "O", "Ga", "Ga", "O", "O", "Ga", "O", "O", "O", "O", "Ga", "Ga", "Ga", "O", "O", "O", "O", "O", "Ga", "Ga", "O", "Ni", "Ni", "Ni", "As", "As", "Ni", "As", "As", "As", "As", "As", "As", "Ni", "Ni", "Ni", "Ni", "As", "As", "As", "As", "As", "As", "As", "As", "Ni", "Ni", "Ni", "Ni", "As", "As", "As", "As", "As", "As", "As", "As"], "cartesian_positions_angstrom": [[1.202, 1.544, -14.992], [6.388, 10.516, -14.873], [2.817, 7.648, -14.806], [5.012, 4.627, -14.757], [3.307, 0.966, -14.187], [4.96, 6.927, -14.005], [2.872, 9.953, -13.982], [1.407, 4.34, -13.964], [1.98, 6.52, -12.885], [5.992, 1.459, -12.824], [2.238, 2.51, -12.917], [5.68, 9.773, -12.776], [4.293, 3.448, -12.741], [7.312, 11.452, -12.611], [3.829, 10.872, -12.138], [5.948, 7.462, -11.976], [4.53, 4.245, -11.139], [6.101, 5.221, -10.841], [2.992, 7.014, -10.728], [7.15, 11.837, -10.675], [4.366, 11.859, -10.628], [4.57, 7.888, -10.614], [1.612, 3.936, -10.521], [7.212, 8.111, -10.538], [1.442, 1.916, -10.575], [7.387, 10.015, -10.421], [2.85, 2.1, -9.194], [4.393, 1.042, -9.23], [2.916, 6.006, -9.168], [4.392, 10.855, -9.132], [5.891, 5.94, -9.122], [5.985, 1.947, -9.121], [2.857, 4.098, -9.097], [5.708, 7.849, -9.064], [5.951, 9.833, -9.044], [2.813, 9.919, -8.999], [4.153, 4.014, -7.654], [4.335, 0.06, -7.639], [5.773, 4.87, -7.646], [4.421, 11.878, -7.586], [2.896, 7.026, -7.619], [1.555, 3.876, -7.578], [4.503, 7.903, -7.562], [7.125, 8.009, -7.559], [1.336, 1.883, -7.569], [7.348, 10.023, -7.533], [4.357, 10.831, -6.079], [4.341, 1.065, -6.1], [2.982, 4.067, -6.076], [5.72, 7.817, -6.064], [2.748, 9.956, -6.047], [5.945, 1.959, -6.065], [5.939, 9.845, -6.061], [2.763, 2.068, -6.089], [2.842, 5.995, -6.086], [5.833, 5.88, -6.094], [5.802, 4.873, -4.557], [2.89, 7.029, -4.557], [7.328, 10.013, -4.557], [1.364, 1.888, -4.557], [4.192, 3.996, -4.557], [4.5, 7.906, -4.557], [1.58, 3.888, -4.557], [7.111, 8.013, -4.557], [4.309, 0.045, -4.557], [4.382, 11.857, -4.557], [4.339, 10.824, -3.038], [4.352, 1.078, -3.038], [2.982, 4.062, -3.038], [5.709, 7.839, -3.038], [2.729, 9.947, -3.038], [5.962, 1.955, -3.038], [5.926, 9.839, -3.038], [2.766, 2.062, -3.038], [2.847, 5.996, -3.038], [5.844, 5.906, -3.038], [5.802, 4.873, -1.519], [2.89, 7.029, -1.519], [7.328, 10.013, -1.519], [1.364, 1.888, -1.519], [4.192, 3.996, -1.519], [4.5, 7.906, -1.519], [1.58, 3.888, -1.519], [7.111, 8.013, -1.519], [4.309, 0.045, -1.519], [4.382, 11.857, -1.519], [4.339, 10.824, 0.0], [4.352, 1.078, 0.0], [2.982, 4.062, 0.0], [5.709, 7.839, 0.0], [2.729, 9.947, 0.0], [5.962, 1.955, 0.0], [5.926, 9.839, 0.0], [2.766, 2.062, 0.0], [2.847, 5.996, 0.0], [5.844, 5.906, 0.0], [5.802, 4.873, 1.519], [2.89, 7.029, 1.519], [7.328, 10.013, 1.519], [1.364, 1.888, 1.519], [4.192, 3.996, 1.519], [4.5, 7.906, 1.519], [1.58, 3.888, 1.519], [7.111, 8.013, 1.519], [4.309, 0.045, 1.519], [4.382, 11.857, 1.519], [4.339, 10.824, 3.038], [4.352, 1.078, 3.038], [2.982, 4.062, 3.038], [5.709, 7.839, 3.038], [2.729, 9.947, 3.038], [5.962, 1.955, 3.038], [5.926, 9.839, 3.038], [2.766, 2.062, 3.038], [2.847, 5.996, 3.038], [5.844, 5.906, 3.038], [5.802, 4.873, 4.557], [2.89, 7.029, 4.557], [7.328, 10.013, 4.557], [1.364, 1.888, 4.557], [4.192, 3.996, 4.557], [4.5, 7.906, 4.557], [1.58, 3.888, 4.557], [7.111, 8.013, 4.557], [4.309, 0.045, 4.557], [4.382, 11.857, 4.557], [4.343, 10.824, 6.092], [4.377, 1.064, 6.11], [2.996, 4.07, 6.057], [5.708, 7.818, 6.031], [2.737, 9.947, 6.051], [5.996, 1.928, 6.128], [5.922, 9.841, 6.05], [2.79, 2.068, 6.052], [2.812, 5.979, 6.066], [5.824, 5.879, 6.106], [1.488, 1.848, 7.571], [7.334, 10.002, 7.548], [4.43, 7.923, 7.493], [7.096, 8.013, 7.532], [2.848, 6.992, 7.616], [4.168, 3.998, 7.601], [4.268, 0.009, 7.599], [1.5, 3.848, 7.663], [4.317, 11.844, 7.643], [5.76, 4.903, 7.699], [5.662, 7.829, 8.915], [2.906, 4.028, 9.056], [5.832, 9.74, 9.02], [2.731, 2.011, 8.997], [2.868, 5.985, 9.11], [2.664, 9.965, 9.097], [5.893, 6.0, 9.151], [4.244, 10.836, 9.204], [4.054, 0.729, 9.315], [5.625, 1.704, 9.617], [7.092, 10.389, 10.456], [3.404, 6.973, 10.619], [5.729, 6.392, 11.087], [5.863, 2.497, 11.221], [7.361, 8.074, 11.254], [2.111, 3.434, 11.396], [4.164, 4.485, 11.304], [5.251, 11.328, 11.365], [2.942, 1.605, 12.444], [4.361, 7.891, 12.463], [8.08, 10.919, 12.484], [6.849, 4.977, 12.667], [5.145, 1.316, 13.238], [4.414, 10.198, 13.285], [6.649, 7.327, 13.348], [3.147, 4.398, 13.472], [6.626, 9.624, 14.015], [3.034, 6.65, 14.108], [5.24, 3.642, 14.085], [1.432, 0.652, 14.094], [5.897, 6.635, 15.495], [2.324, 3.648, 15.505], [4.411, 0.68, 15.426], [3.734, 9.576, 15.459], [3.725, 7.283, 16.259], [5.966, 4.29, 16.234], [2.241, 1.316, 16.195], [7.363, 10.225, 16.168], [7.355, 7.932, 16.968], [3.795, 4.926, 17.003], [5.883, 1.957, 16.924], [5.191, 10.872, 16.933], [4.463, 7.885, 18.411], [6.774, 4.954, 18.334], [2.966, 1.964, 18.344], [8.055, 10.858, 18.32]]}}, {"contact_face": "(010)", "contact_strains_percent": [4.8, -2.4], "area_angstrom2": 69.1, "formula": "As48Ga60Ni24O90", "electron_barrier_eV": 1.35, "hole_barrier_eV": 2.83, "interface_energy_J_per_m2": 2.1, "k_mesh": [6, 2, 1], "largest_force_eV_per_angstrom": 0.086, "relaxation_settled": true, "thickest_mixed_layer_angstrom": 0.0, "contact_atoms": 72, "contact_atoms_over_3.6_angstrom_from_the_semiconductors": 48, "structure_from_the_learned_potential": {"lattice_angstrom": [[5.808, 0.0, 0.0], [2.884, 11.902, 0.0], [0.729, -2.974, 40.794]], "species": ["As", "As", "As", "As", "As", "As", "As", "As", "Ni", "Ni", "Ni", "Ni", "As", "As", "As", "As", "O", "O", "O", "Ga", "O", "Ga", "O", "Ga", "O", "Ga", "Ga", "Ga", "O", "Ga", "O", "O", "Ga", "O", "O", "O", "Ga", "O", "O", "O", "O", "O", "O", "Ga", "Ga", "Ga", "Ga", "Ga", "Ga", "Ga", "O", "O", "O", "O", "O", "O", "Ga", "Ga", "Ga", "Ga", "O", "O", "O", "O", "O", "O", "Ga", "Ga", "Ga", "Ga", "O", "O", "O", "O", "O", "O", "Ga", "Ga", "Ga", "Ga", "O", "O", "O", "O", "O", "O", "Ga", "Ga", "Ga", "Ga", "O", "O", "O", "O", "O", "O", "Ga", "Ga", "Ga", "Ga", "O", "O", "O", "O", "O", "O", "Ga", "Ga", "Ga", "Ga", "O", "O", "O", "O", "O", "O", "Ga", "Ga", "Ga", "Ga", "O", "O", "O", "O", "O", "O", "Ga", "Ga", "Ga", "Ga", "O", "O", "O", "O", "O", "O", "Ga", "Ga", "Ga", "O", "O", "O", "O", "O", "O", "Ga", "O", "O", "O", "Ga", "O", "O", "Ga", "Ga", "O", "Ga", "Ga", "O", "Ga", "O", "Ga", "O", "Ga", "O", "O", "O", "As", "As", "As", "As", "Ni", "Ni", "Ni", "Ni", "As", "As", "As", "As", "As", "As", "As", "As", "Ni", "Ni", "Ni", "Ni", "As", "As", "As", "As", "As", "As", "As", "As", "Ni", "Ni", "Ni", "Ni", "As", "As", "As", "As", "As", "As", "As", "As", "Ni", "Ni", "Ni", "Ni", "As", "As", "As", "As", "As", "As", "As", "As", "Ni", "Ni", "Ni", "Ni"], "cartesian_positions_angstrom": [[4.179, 10.444, -15.436], [5.646, 4.524, -15.393], [2.011, 7.496, -15.394], [3.474, 1.517, -15.2], [7.107, 10.404, -13.966], [4.896, 7.483, -13.899], [2.758, 4.557, -13.812], [0.531, 1.48, -13.788], [4.933, 9.775, -13.365], [6.396, 3.84, -13.326], [2.745, 6.874, -13.23], [4.184, 0.798, -13.004], [6.481, 6.108, -12.63], [2.08, -0.012, -12.553], [2.86, 9.22, -12.569], [4.323, 3.19, -12.437], [7.252, 11.838, -10.866], [1.488, 0.164, -10.767], [4.346, 3.958, -10.709], [2.874, 7.067, -10.741], [1.578, 3.765, -10.638], [5.935, 4.956, -10.625], [4.425, 7.954, -10.571], [7.433, 9.962, -10.496], [7.152, 8.076, -10.37], [1.389, 1.971, -10.322], [4.364, 0.891, -9.273], [4.401, 10.896, -9.181], [2.834, 5.934, -9.22], [5.656, 7.843, -9.179], [2.876, 2.043, -9.158], [5.946, 9.936, -9.148], [3.03, 4.051, -9.143], [5.834, 5.883, -9.084], [2.799, 10.082, -9.046], [5.903, 1.893, -9.035], [2.884, 7.019, -7.67], [4.419, 11.893, -7.616], [4.301, 0.039, -7.629], [1.574, 3.833, -7.64], [4.187, 3.979, -7.612], [4.503, 7.896, -7.612], [7.128, 8.039, -7.581], [5.806, 4.842, -7.578], [7.338, 10.009, -7.543], [1.332, 1.883, -7.48], [4.35, 10.829, -6.083], [4.326, 1.057, -6.094], [2.99, 4.084, -6.064], [5.707, 7.827, -6.084], [2.745, 9.962, -6.065], [5.919, 1.973, -6.045], [5.924, 9.843, -6.088], [2.754, 2.068, -6.078], [2.848, 6.003, -6.116], [5.858, 5.89, -6.084], [5.802, 4.873, -4.557], [2.89, 7.029, -4.557], [7.328, 10.013, -4.557], [1.364, 1.888, -4.557], [4.192, 3.996, -4.557], [4.5, 7.906, -4.557], [1.58, 3.888, -4.557], [7.111, 8.013, -4.557], [4.309, 0.045, -4.557], [4.382, 11.857, -4.557], [4.339, 10.824, -3.038], [4.352, 1.078, -3.038], [2.982, 4.062, -3.038], [5.709, 7.839, -3.038], [2.729, 9.947, -3.038], [5.962, 1.955, -3.038], [5.926, 9.839, -3.038], [2.766, 2.062, -3.038], [2.847, 5.996, -3.038], [5.844, 5.906, -3.038], [5.802, 4.873, -1.519], [2.89, 7.029, -1.519], [7.328, 10.013, -1.519], [1.364, 1.888, -1.519], [4.192, 3.996, -1.519], [4.5, 7.906, -1.519], [1.58, 3.888, -1.519], [7.111, 8.013, -1.519], [4.309, 0.045, -1.519], [4.382, 11.857, -1.519], [4.339, 10.824, 0.0], [4.352, 1.078, 0.0], [2.982, 4.062, 0.0], [5.709, 7.839, 0.0], [2.729, 9.947, 0.0], [5.962, 1.955, 0.0], [5.926, 9.839, 0.0], [2.766, 2.062, 0.0], [2.847, 5.996, 0.0], [5.844, 5.906, 0.0], [5.802, 4.873, 1.519], [2.89, 7.029, 1.519], [7.328, 10.013, 1.519], [1.364, 1.888, 1.519], [4.192, 3.996, 1.519], [4.5, 7.906, 1.519], [1.58, 3.888, 1.519], [7.111, 8.013, 1.519], [4.309, 0.045, 1.519], [4.382, 11.857, 1.519], [4.339, 10.824, 3.038], [4.352, 1.078, 3.038], [2.982, 4.062, 3.038], [5.709, 7.839, 3.038], [2.729, 9.947, 3.038], [5.962, 1.955, 3.038], [5.926, 9.839, 3.038], [2.766, 2.062, 3.038], [2.847, 5.996, 3.038], [5.844, 5.906, 3.038], [5.802, 4.873, 4.557], [2.89, 7.029, 4.557], [7.328, 10.013, 4.557], [1.364, 1.888, 4.557], [4.192, 3.996, 4.557], [4.5, 7.906, 4.557], [1.58, 3.888, 4.557], [7.111, 8.013, 4.557], [4.309, 0.045, 4.557], [4.382, 11.857, 4.557], [4.351, 10.829, 6.083], [4.326, 1.056, 6.095], [2.99, 4.084, 6.066], [5.708, 7.828, 6.083], [2.745, 9.963, 6.066], [5.918, 1.972, 6.044], [5.925, 9.844, 6.088], [2.755, 2.068, 6.079], [2.848, 6.004, 6.117], [5.858, 5.891, 6.083], [1.332, 1.884, 7.48], [7.339, 10.01, 7.545], [5.807, 4.843, 7.576], [7.129, 8.04, 7.583], [4.503, 7.897, 7.61], [4.188, 3.981, 7.613], [1.574, 3.833, 7.64], [4.302, 0.04, 7.631], [4.42, 11.894, 7.614], [2.885, 7.02, 7.672], [5.905, 1.892, 9.034], [2.801, 10.082, 9.048], [5.838, 5.887, 9.08], [3.031, 4.053, 9.146], [5.945, 9.937, 9.149], [2.878, 2.046, 9.162], [5.658, 7.846, 9.177], [4.401, 10.899, 9.181], [2.836, 5.936, 9.221], [4.365, 0.893, 9.274], [1.389, 1.974, 10.324], [7.156, 8.078, 10.37], [7.434, 9.962, 10.498], [4.431, 7.951, 10.572], [5.938, 4.962, 10.623], [1.579, 3.767, 10.639], [2.876, 7.07, 10.742], [4.352, 3.96, 10.707], [1.493, 0.167, 10.767], [7.255, 11.838, 10.866], [4.33, 3.192, 12.434], [2.864, 9.229, 12.57], [2.086, -0.008, 12.553], [6.485, 6.113, 12.625], [4.189, 0.798, 13.004], [2.75, 6.88, 13.224], [6.404, 3.842, 13.318], [4.937, 9.781, 13.37], [0.535, 1.482, 13.79], [2.763, 4.56, 13.805], [4.897, 7.488, 13.892], [7.109, 10.408, 13.97], [3.48, 1.518, 15.202], [2.011, 7.503, 15.386], [5.653, 4.526, 15.381], [4.178, 10.446, 15.439], [5.652, 6.837, 16.088], [7.83, 9.816, 16.139], [1.316, 0.87, 16.006], [3.496, 3.859, 16.004], [1.349, 3.188, 16.784], [3.488, 6.187, 16.814], [5.678, 9.146, 16.869], [4.947, 0.257, 16.758], [6.398, 6.184, 18.221], [2.758, 9.168, 18.265], [2.051, 0.237, 18.185], [4.23, 3.207, 18.166], [6.397, 3.844, 18.927], [2.753, 6.829, 18.963], [4.925, 9.81, 18.992], [4.216, 0.887, 18.927], [2.75, 4.494, 19.664], [4.914, 7.479, 19.697], [7.082, 10.472, 19.729], [0.571, 1.524, 19.68], [5.651, 4.496, 21.069], [2.008, 7.496, 21.098], [4.18, 10.458, 21.134], [3.479, 1.521, 21.091], [5.658, 6.829, 21.82], [7.824, 9.823, 21.884], [1.315, 0.876, 21.842], [3.488, 3.846, 21.808], [1.322, 3.208, 22.554], [3.493, 6.18, 22.539], [5.66, 9.166, 22.623], [4.954, 0.243, 22.611], [6.41, 6.166, 23.934], [2.748, 9.183, 24.045], [2.072, 0.215, 23.996], [4.218, 3.21, 23.964], [6.382, 3.858, 24.695], [2.754, 6.836, 24.662], [4.924, 9.798, 24.795], [4.219, 0.885, 24.778]]}, "structure_relaxed_in_r2scan": {"lattice_angstrom": [[5.808, 0.0, 0.0], [2.884, 11.902, 0.0], [0.757, -2.944, 40.77]], "species": ["As", "As", "As", "As", "As", "As", "As", "As", "Ni", "Ni", "Ni", "Ni", "As", "As", "As", "As", "O", "O", "O", "Ga", "O", "Ga", "O", "Ga", "O", "Ga", "Ga", "Ga", "O", "Ga", "O", "O", "Ga", "O", "O", "O", "Ga", "O", "O", "O", "O", "O", "O", "Ga", "Ga", "Ga", "Ga", "Ga", "Ga", "Ga", "O", "O", "O", "O", "O", "O", "Ga", "Ga", "Ga", "Ga", "O", "O", "O", "O", "O", "O", "Ga", "Ga", "Ga", "Ga", "O", "O", "O", "O", "O", "O", "Ga", "Ga", "Ga", "Ga", "O", "O", "O", "O", "O", "O", "Ga", "Ga", "Ga", "Ga", "O", "O", "O", "O", "O", "O", "Ga", "Ga", "Ga", "Ga", "O", "O", "O", "O", "O", "O", "Ga", "Ga", "Ga", "Ga", "O", "O", "O", "O", "O", "O", "Ga", "Ga", "Ga", "Ga", "O", "O", "O", "O", "O", "O", "Ga", "Ga", "Ga", "Ga", "O", "O", "O", "O", "O", "O", "Ga", "Ga", "Ga", "O", "O", "O", "O", "O", "O", "Ga", "O", "O", "O", "Ga", "O", "O", "Ga", "Ga", "O", "Ga", "Ga", "O", "Ga", "O", "Ga", "O", "Ga", "O", "O", "O", "As", "As", "As", "As", "Ni", "Ni", "Ni", "Ni", "As", "As", "As", "As", "As", "As", "As", "As", "Ni", "Ni", "Ni", "Ni", "As", "As", "As", "As", "As", "As", "As", "As", "Ni", "Ni", "Ni", "Ni", "As", "As", "As", "As", "As", "As", "As", "As", "Ni", "Ni", "Ni", "Ni", "As", "As", "As", "As", "As", "As", "As", "As", "Ni", "Ni", "Ni", "Ni"], "cartesian_positions_angstrom": [[4.148, 10.383, -15.427], [5.643, 4.507, -15.382], [1.974, 7.459, -15.39], [3.476, 1.454, -15.161], [7.068, 10.348, -13.992], [4.861, 7.435, -13.915], [2.743, 4.529, -13.796], [0.539, 1.444, -13.762], [4.909, 9.72, -13.365], [6.376, 3.815, -13.313], [2.711, 6.864, -13.243], [4.17, 0.751, -12.951], [6.461, 6.106, -12.635], [2.052, -0.069, -12.54], [2.825, 9.203, -12.572], [4.284, 3.187, -12.403], [7.249, 11.837, -10.874], [1.498, 0.182, -10.76], [4.355, 3.97, -10.692], [2.891, 7.044, -10.772], [1.586, 3.781, -10.578], [5.947, 4.979, -10.618], [4.418, 7.966, -10.515], [7.444, 9.933, -10.501], [7.178, 8.055, -10.31], [1.394, 1.988, -10.318], [4.364, 0.889, -9.28], [4.409, 10.898, -9.191], [2.847, 5.933, -9.209], [5.664, 7.842, -9.169], [2.873, 2.04, -9.132], [5.961, 9.948, -9.13], [3.037, 4.057, -9.148], [5.832, 5.886, -9.061], [2.798, 10.106, -9.042], [5.904, 1.889, -9.031], [2.889, 7.017, -7.682], [4.42, 11.892, -7.616], [4.301, 0.044, -7.627], [1.578, 3.837, -7.602], [4.189, 3.981, -7.603], [4.506, 7.9, -7.592], [7.135, 8.044, -7.547], [5.807, 4.843, -7.571], [7.342, 10.014, -7.552], [1.339, 1.883, -7.487], [4.352, 10.835, -6.093], [4.329, 1.057, -6.101], [2.986, 4.083, -6.078], [5.714, 7.832, -6.092], [2.741, 9.978, -6.056], [5.927, 1.959, -6.037], [5.929, 9.852, -6.071], [2.755, 2.061, -6.06], [2.85, 6.005, -6.11], [5.852, 5.893, -6.072], [5.802, 4.873, -4.557], [2.89, 7.029, -4.557], [7.328, 10.013, -4.557], [1.364, 1.888, -4.557], [4.192, 3.996, -4.557], [4.5, 7.906, -4.557], [1.58, 3.888, -4.557], [7.111, 8.013, -4.557], [4.309, 0.045, -4.557], [4.382, 11.857, -4.557], [4.339, 10.824, -3.038], [4.352, 1.078, -3.038], [2.982, 4.062, -3.038], [5.709, 7.839, -3.038], [2.729, 9.947, -3.038], [5.962, 1.955, -3.038], [5.926, 9.839, -3.038], [2.766, 2.062, -3.038], [2.847, 5.996, -3.038], [5.844, 5.906, -3.038], [5.802, 4.873, -1.519], [2.89, 7.029, -1.519], [7.328, 10.013, -1.519], [1.364, 1.888, -1.519], [4.192, 3.996, -1.519], [4.5, 7.906, -1.519], [1.58, 3.888, -1.519], [7.111, 8.013, -1.519], [4.309, 0.045, -1.519], [4.382, 11.857, -1.519], [4.339, 10.824, 0.0], [4.352, 1.078, 0.0], [2.982, 4.062, 0.0], [5.709, 7.839, 0.0], [2.729, 9.947, 0.0], [5.962, 1.955, 0.0], [5.926, 9.839, 0.0], [2.766, 2.062, 0.0], [2.847, 5.996, 0.0], [5.844, 5.906, 0.0], [5.802, 4.873, 1.519], [2.89, 7.029, 1.519], [7.328, 10.013, 1.519], [1.364, 1.888, 1.519], [4.192, 3.996, 1.519], [4.5, 7.906, 1.519], [1.58, 3.888, 1.519], [7.111, 8.013, 1.519], [4.309, 0.045, 1.519], [4.382, 11.857, 1.519], [4.339, 10.824, 3.038], [4.352, 1.078, 3.038], [2.982, 4.062, 3.038], [5.709, 7.839, 3.038], [2.729, 9.947, 3.038], [5.962, 1.955, 3.038], [5.926, 9.839, 3.038], [2.766, 2.062, 3.038], [2.847, 5.996, 3.038], [5.844, 5.906, 3.038], [5.802, 4.873, 4.557], [2.89, 7.029, 4.557], [7.328, 10.013, 4.557], [1.364, 1.888, 4.557], [4.192, 3.996, 4.557], [4.5, 7.906, 4.557], [1.58, 3.888, 4.557], [7.111, 8.013, 4.557], [4.309, 0.045, 4.557], [4.382, 11.857, 4.557], [4.352, 10.836, 6.094], [4.33, 1.058, 6.101], [2.987, 4.084, 6.079], [5.714, 7.834, 6.092], [2.742, 9.979, 6.057], [5.928, 1.961, 6.037], [5.93, 9.853, 6.071], [2.756, 2.062, 6.06], [2.85, 6.006, 6.111], [5.854, 5.894, 6.072], [1.34, 1.886, 7.486], [7.343, 10.017, 7.553], [5.809, 4.847, 7.572], [7.136, 8.045, 7.549], [4.508, 7.9, 7.592], [4.191, 3.985, 7.604], [1.579, 3.84, 7.604], [4.303, 0.046, 7.628], [4.422, 11.895, 7.617], [2.891, 7.019, 7.683], [5.907, 1.893, 9.03], [2.8, 10.11, 9.044], [5.834, 5.89, 9.062], [3.04, 4.06, 9.15], [5.963, 9.954, 9.13], [2.876, 2.045, 9.132], [5.668, 7.848, 9.17], [4.411, 10.903, 9.194], [2.848, 5.936, 9.212], [4.367, 0.893, 9.28], [1.397, 1.991, 10.317], [7.178, 8.062, 10.316], [7.446, 9.94, 10.505], [4.418, 7.973, 10.513], [5.952, 4.986, 10.621], [1.588, 3.783, 10.585], [2.893, 7.052, 10.772], [4.36, 3.974, 10.695], [1.504, 0.19, 10.765], [7.254, 11.844, 10.873], [4.296, 3.198, 12.409], [2.839, 9.223, 12.576], [2.071, -0.058, 12.544], [6.473, 6.124, 12.631], [4.186, 0.767, 12.968], [2.723, 6.885, 13.242], [6.399, 3.832, 13.306], [4.919, 9.741, 13.383], [0.563, 1.457, 13.775], [2.763, 4.55, 13.794], [4.873, 7.458, 13.913], [7.081, 10.367, 14.006], [3.499, 1.469, 15.178], [1.989, 7.495, 15.388], [5.669, 4.533, 15.374], [4.164, 10.405, 15.446], [5.635, 6.824, 16.105], [7.806, 9.789, 16.172], [1.326, 0.831, 16.0], [3.494, 3.849, 15.976], [1.333, 3.169, 16.777], [3.465, 6.174, 16.815], [5.646, 9.122, 16.903], [4.938, 0.22, 16.764], [6.373, 6.169, 18.216], [2.736, 9.136, 18.269], [2.028, 0.21, 18.187], [4.201, 3.19, 18.143], [6.383, 3.843, 18.908], [2.743, 6.816, 18.961], [4.909, 9.805, 19.006], [4.208, 0.876, 18.918], [2.754, 4.49, 19.651], [4.911, 7.475, 19.697], [7.09, 10.474, 19.739], [0.578, 1.531, 19.668], [5.647, 4.496, 21.048], [2.014, 7.497, 21.086], [4.192, 10.462, 21.141], [3.488, 1.52, 21.078], [5.646, 6.826, 21.802], [7.824, 9.821, 21.889], [1.304, 0.876, 21.838], [3.478, 3.826, 21.786], [1.296, 3.195, 22.536], [3.474, 6.145, 22.523], [5.65, 9.142, 22.617], [4.93, 0.234, 22.613], [6.391, 6.148, 23.891], [2.747, 9.154, 24.033], [2.06, 0.204, 23.983], [4.202, 3.203, 23.943], [6.374, 3.852, 24.66], [2.741, 6.812, 24.62], [4.944, 9.768, 24.788], [4.226, 0.887, 24.783]]}}], "notes_on_the_results": {"notes": ["the search could add or remove atoms at the chemical potentials given, as if from a reservoir, and the interface energy includes what that gained; had the two crystals been their only source, with pure elements left over, the same cells would give 2.11 J/m², or less if those elements reacted in turn", "the valence edge is the highest level on the k-mesh, without spin–orbit coupling, so the gap and the hole barrier may be a little over this method's converged values"]}, "run_times": ["structure search with the learned potential PET-MAD, 2 runs (192 to 222 atoms): 845 to 1,424 s each on 16 vCPUs (AMD EPYC).", "r²SCAN relaxation, 2 runs (192 to 222 atoms): 468 to 539 s each on 16 vCPUs (Intel Xeon).", "r²SCAN single point (192 atoms): 1,030 s on 16 vCPUs (Intel Xeon).", "r²SCAN single point (222 atoms): 137 s on 60 vCPUs (AMD EPYC)."]}